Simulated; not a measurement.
{"formula": "La2AgAl5", "space_group": "Cmcm", "property": "electric field gradients and quadrupole couplings", "method": {"name": "r²SCAN", "program": "dft", "known_error": "In our tests on 74 crystals, 83 quadrupole couplings of various elements lay typically 10% from the measured ones, and within 25% four times in five, though small ones can be far off."}, "notes": ["The gradients are for atoms at rest. Vzz is the tensor's principal value of largest size. A coupling is the size of eQVzz/h, for the isotope's tabulated quadrupole moment Q (Stone, IAEA, INDC(NDS)-0833, 2021). A site's number counts its element's sites in the structure's order."], "caution": "Some of these results are doubtful; see the notes after them.", "values": {"sites": {"La1": {"Vzz_1e21_V_per_m2": 3.76, "asymmetry": 0.28, "isotope": "139La", "quadrupole_coupling_size_MHz": 18.7, "highest_NQR_line_MHz": 3.98}, "La2": {"Vzz_1e21_V_per_m2": 3.69, "asymmetry": 0.84, "isotope": "139La", "quadrupole_coupling_size_MHz": 18.4, "highest_NQR_line_MHz": 3.64}, "Ag": {"Vzz_1e21_V_per_m2": 6.97, "asymmetry": 0.21}, "Al1": {"Vzz_1e21_V_per_m2": 2.1, "asymmetry": 0.08, "Vzz_axis": "along a", "isotope": "27Al", "quadrupole_coupling_size_MHz": 7.45, "highest_NQR_line_MHz": 2.23}, "Al2": {"Vzz_1e21_V_per_m2": -2.22, "asymmetry": 0.9, "Vzz_axis": "at 35° to its shortest bond (to Al)", "isotope": "27Al", "quadrupole_coupling_size_MHz": 7.87, "highest_NQR_line_MHz": 2.12}, "Al3": {"Vzz_1e21_V_per_m2": 0.92, "asymmetry": 0.08, "Vzz_axis": "at 80° to its shortest bond (to Ag)", "isotope": "27Al", "quadrupole_coupling_size_MHz": 3.25, "highest_NQR_line_MHz": 0.973}}}, "structure": {"cell": {"a": 4.505, "b": 17.1, "c": 9.298}, "sites": [["La", "4a", 0, 0, 0], ["La", "4c", 0, 0.2029, 0.25], ["Ag", "4c", 0, 0.556, 0.25], ["Al", "4c", 0, 0.4042, 0.25], ["Al", "8f", 0, 0.1862, 0.6083], ["Al", "8f", 0, 0.3533, 0.5221]], "relaxed_in": "r²SCAN", "starting_structure": "a calculated one from the Alexandria database"}, "ground_state": {"method": "r²SCAN", "program": "dft", "energy_above_hull_meV_per_atom": 80, "magnetic_order": "none"}, "notes_on_the_results": {"notes": ["By Löwdin's projections, Al1's p orbital along the axis of Vzz holds 0.68 electrons, and the two across it 0.79 each on average; Al2's p orbital along the axis of Vzz holds 0.79 electrons, and the two across it 0.67 each on average; Al3's p orbital along the axis of Vzz holds 0.74 electrons, and the two across it 0.80 each on average. These counts move charge from anions to cations, so they compare only between sites with like neighbours, and to about 0.03 electron. In our tests an imbalance of under 0.2 electron followed the gradient poorly.", "At La1, La2 and Ag, a coarser mesh of k-points may change the gradient by up to a quarter, or by 0.04 × 10²¹ V/m² where it is small.", "Where the asymmetry is near 1, Vzz's sign and axis say little."]}, "run_times": {"this_property": ["r²SCAN single point with electric field gradients, 2 runs (16 atoms): 13 s (270 k-points) and 18 s (600 k-points) on 16 vCPUs (AMD EPYC).", "r²SCAN single point (16 atoms, 270 k-points): 15 s on 16 vCPUs (AMD EPYC).", "Together these used 12 vCPU-minutes."]}}